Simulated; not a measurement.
{"formula": "K2Cu2PaS4", "space_group": "C2/m", "property": "altermagnetism and spin splitting", "method": {"name": "r²SCAN", "program": "dft", "known_error": "Its classing of a given order agreed with a second analysis for all 137 antiferromagnets in our tests, so it is as sure as the calculated order and structure."}, "notes": ["The values leave out spin–orbit coupling.", "The remaining notes are on the crystal's structure and ground state.", "Few compounds of Pa have been made, so a missing competing phase is likelier than usual.", "A partly filled 5f shell has several states in r²SCAN, and a calculation can end in one that is up to 0.1 eV per atom above the lowest, with another gap and another ranking of the magnetic orders.", "The moments on protactinium are the spins alone, without the orbital moment, which opposes the spin and is usually as large or larger. The real moments on protactinium, and their order, may be quite different, or they may vanish.", "r²SCAN puts the filled 5f levels of protactinium too high and the empty ones too low, so the real gap may be much wider than r²SCAN's.", "The ground state's two gaps alone don't show whether spin–orbit coupling has inverted the bands.", "r²SCAN can choose the wrong magnetic order, or give one to a crystal that really has none."], "structure": {"cell": {"a": 14.376, "b": 3.881, "c": 7.659, "beta": 110.23}, "sites": [["K", "4i", 0.1343, 0, 0.5617], ["Cu", "4i", 0.3189, 0, 0.0152], ["Pa", "2a", 0, 0, 0], ["S", "4i", 0.2006, 0, 0.1726], ["S", "4i", 0.477, 0, 0.2368]], "relaxed_in": "r²SCAN", "starting_structure": "a calculated one from the Alexandria database"}, "values": {"is_altermagnet": false, "largest_spin_moment_within_a_sphere_μB": 0.72}, "ground_state": {"method": "r²SCAN", "program": "dft", "energy_above_hull_meV_per_atom": 29, "magnetic_order": "antiferromagnetic"}, "notes_on_the_results": {"notes": ["In the calculated order, spins are parallel out to 7.45 Å, and opposed in all of the Pa–Pa pairs at 7.66 Å and in none at 7.76 Å. The real crystal's pattern can be another.", "It isn't an altermagnet, since a translation takes one spin's atoms to the other's, which makes the two spins' bands the same at every k-point. None of the orders that were searched is one."]}}